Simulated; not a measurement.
{"fragment": "AlCl3I", "formula": "AlCl3I", "face": "θ-CuAl₂(001)", "about": "Part of a network of reactions for the thermal atomic layer deposition of CuAl2 on itself. The slab was cut from the crystal at rev-vdW-DF2's lattice (a = 6.044, c = 4.870 Å), and is 7.1 Å thick, with its lowest 55% of atoms held and Al outermost. In rev-vdW-DF2 it had the lowest surface energy of 29 endings of 9 low-index faces that aren't polar, each in its smallest cell, at chemical potentials midway between those of the film's equilibria with its two neighbouring solids. In rev-vdW-DF2's tests of this slab with Cl, CO and an adatom, a finer k-mesh than the energies' moved an energy of adsorption by up to 0.07 eV (5.8%), a wider cell (where the site was the same) by 0.02 eV (1.8%), and more held layers by 0.10 eV (8.0%), where the percentages are of those energies' mean size. The film is taken to be this form of the crystal, though it may grow in another, or be amorphous.", "method": "Plane-wave PAW DFT. rev-vdW-DF2 made the structures and vibrations, from starts that learned potentials proposed, and r²SCAN+rVV10, optB88-vdW and RPBE are single points on those structures. optB88-vdW is close kin to rev-vdW-DF2, so their agreement shows little, and RPBE has no dispersion, so it binds large fragments too weakly. A star marks what is adsorbed. Each fragment is alone in its cell on a clean face, where a film that grows is crowded and rough. Energies are electronic, with no zero-point energy unless they say so. The slab is Al64Cu24, with its lowest 48 atoms held, in a cell of 1.46 nm² by 25 Å, with a dipole correction. Its k-mesh is 3×3 for structures and 3×3 for energies, which are extrapolated from a Gaussian smearing of 0.2 eV. Each energy had a search for lower electronic states. rev-vdW-DF2's also tested for a magnet, and the other methods have spin only where it found one. Free molecules and solids were relaxed in rev-vdW-DF2 too, in cells and meshes of their own, and each method has one cutoff for them and the slab. Atoms count as bonded within 1.22 times the sum of their covalent radii plus 0.1 Å, and hollows of different stacking aren't told apart. Wavenumbers are with the slab held still, so by the reduced mass the stretch of a bond to one of its atoms is too low, by up to about half where that atom is much the lighter.", "search": "The learned potential PET-MAD relaxed 112 starts, which were made by docking it at random sites. It then tried 96 changes to the lowest. Another learned potential relaxed 144 more starts. DFT relaxed 5 of the proposed structures.", "known_errors": ["Against 9 binding energies of H, O and small molecules on Ru, Rh and Ir, derived from measurements, the mean absolute error was 0.33 eV (29% of the mean size) in rev-vdW-DF2, 0.49 (43%) in r²SCAN+rVV10, 0.33 (29%) in optB88-vdW and 0.29 (25%) in RPBE. In rev-vdW-DF2, all of them were too strong. RPBE's error is mostly that of NH₃ and two alkanes, which it binds too weakly or not at all. In rev-vdW-DF2, 7 differences between them of over 0.2 eV (0.61 on average) were 25% off, and 100% had the right sign. So rev-vdW-DF2 missed our pass mark (0.2 eV and 25%, with differences under 50% off and 85% right in sign). Trends between faces are barely tested. No measured case had a halogen, a precursor or a large ligand, or was on Mo or a compound.", "In all 26 whole reactions that were checked against tabulated enthalpies (of metal halides, carbonyls and RuO₄), all four methods put the way from the gaseous precursor to the film too far uphill, by a mean 1.6 to 1.9 eV a molecule (47% to 57% of the mean size). Their spread doesn't show this error, and how it's shared among the steps is unknown.", "A random 75 early fragments were searched again, about three times as hard and from another seed. In rev-vdW-DF2 that found a state over 0.1 eV lower (3% of a mean formation energy) in 6 of them, by at most 0.8 eV. The larger ones among them had had about 50 to 65 starts on PET-MAD, where later ones have 112."], "first_starts_that_became_something_else_on_PET-MAD": {"AlCl2I* + Cl*": 30, "AlCl3* + I*": 15}, "formation_energy_eV": {"reaction": "Al(solid) + 3 HCl(g) + HI(g) → AlCl3I* + 2 H2(g)", "rev-vdW-DF2": -6.38, "r²SCAN+rVV10": -6.59, "optB88-vdW": -6.79, "RPBE": -5.09, "range": "1.70 eV, 27% of their mean size (0.41 eV without RPBE)", "signs": "agree"}, "in_rev-vdW-DF2": {"bonded": "Al to 2 Al; Cl to 1 Al (×2); I to 1 Al", "bonds_to_the_slab_Å": {"Al1–Al(s)": [2.63, 3.13], "Cl2–Al(s)": [2.28], "Cl4–Al(s)": [2.28], "I5–Al(s)": [2.82]}, "own_bonds_Å": {"Al1–Cl2": 2.52, "Al1–Cl3": 2.13, "Al1–Cl4": 2.52, "Al1–I5": 2.72}, "bader_charge_e": "not given, as its basins were doubtful", "work_function_eV": {"clean": 4.06, "with_it": 4.88}, "largest_move_of_a_slab_atom_Å": 0.25, "poses_and_their_eV_above_it_on_the_structures_mesh": [["Al to 2 Al; Cl to 1 Al (×2); I to 1 Al", 0.0], ["Al to 2 Al; Cl to 1 Al (×3)", 0.03], ["Cl to 1 Al (×2); I to 1 Al", 0.14], ["Cl to 1 Al (×2); I to 1 Al", 0.18]], "structure_Å": "Al1 0.00 0.00 2.54; Cl2 -1.90 -1.65 2.46; Cl3 0.82 -0.82 4.32; Cl4 1.65 1.91 2.46; I5 -1.90 1.91 2.90; Al(s) 0.59 -0.58 0.04; Al(s) -1.44 1.44 0.16; Al(s) -2.40 -1.68 0.24; Al(s) 1.68 2.41 0.24"}, "doubts": ["Some of these results are doubtful; see the notes after them."], "notes_on_the_results": {"doubts": ["In DFT 1 of its 5 starts didn't stay whole, and the lowest of those became AlCl2I* + Cl*, so this minimum may be a high and short-lived one, whose energy is no guide to how strongly the face binds it."]}, "run_times": ["a search for a fragment's poses with the learned potential PET-MAD (93 atoms): 529 s on 16 vCPUs (AMD EPYC).", "relaxations with a learned potential, and not DFT (93 atoms): 16 s on one shared H100.", "rev-vdW-DF2 relaxation of a slab, 6 runs (88 to 93 atoms): 45 to 195 s each on 16 vCPUs (AMD EPYC).", "rev-vdW-DF2 single point on a slab, with a search for lower electronic states, 4 runs (88 to 93 atoms): 29 to 437 s each on 16 vCPUs (AMD EPYC).", "r²SCAN+rVV10 single point on a slab, with a search for lower electronic states, 2 runs (88 to 93 atoms): 112 to 199 s each on 16 vCPUs (AMD EPYC).", "optB88-vdW single point on a slab, with a search for lower electronic states, 2 runs (88 to 93 atoms): 32 to 66 s each on 16 vCPUs (AMD EPYC).", "RPBE single point on a slab, with a search for lower electronic states, 2 runs (88 to 93 atoms): 33 to 34 s each on 16 vCPUs (AMD EPYC).", "rev-vdW-DF2 force constants of an adsorbate by finite differences in the DFT code (93 atoms): 760 s on 16 vCPUs (AMD EPYC)."]}